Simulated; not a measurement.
{"formula": "Zn4B6O13", "space_group": "I-43m", "property": "point defect", "of": {"defect": "Be on B's site"}, "method": {"name": "r²SCAN supercell at one k-point, searched from several starting structures in PBEsol, corrected for its size, and set against HSE06's band edges", "program": "VASP 6.6.1, with our DFT code for the band edges and the permittivity, and pydefect 0.10.1 for the correction", "known_error": "Twenty-four acceptors' levels were 0.26 eV from measured ones on average, and mostly too deep, and localised holes were up to 0.8 eV too deep; formation energies were 0.5 eV off for Schottky and Frenkel pairs, nearly all in halides, and a like calculation of neutral oxygen vacancies was 0.8 eV off."}, "notes": ["Charges from +1 to −1 were calculated, in a supercell of 92 atoms whose images lie 10.6 Å apart. There, at one mean-value k-point, away from Γ, VASP relaxed nine defect structures with PBEsol, and then, with r²SCAN, the best at each charge that the defect held. A relaxation stops, often at its first step in the second functional, once it is predicted to gain under 4 meV more in the first or 8 meV in the second, and that gain is counted. One that runs out of steps may have up to 50 meV left. The size correction (after Kumagai and Oba) uses a static permittivity of 7.3.", "The remaining notes are on the crystal's structure and ground state.", "The gap in r²SCAN is typically 20 to 30% too narrow, by our tests."], "caution": "Some of these results are doubtful; see the notes after them.", "values": {"host_band_gap_eV": 5.48, "stable_charges": [0, -1], "further_charges_may_be_stable": true, "transition_levels": [{"charges": "0/-1", "above_valence_band_eV": 1.74, "below_conduction_band_eV": 3.74, "kind": "hole localised at the defect"}], "formation_energy_with_fermi_level_at_valence_band_top_eV": {"0": 1.82, "-1": 3.56}, "formation_energy_with_fermi_level_in_mid_gap_eV": 0.82, "growth_for_these_energies": {"favours_the_defect": "most", "chemical_potentials_from_elements_at_0_K_eV": {"Be": -4.86, "B": -5.01}, "in_equilibrium_with": ["O₂ gas at 1000 K and 1 bar", "solid BeO from the Materials Project", "solid ZnO from the Materials Project"]}, "unpaired_electrons": {"0": 1, "-1": 0}, "capture_of_a_carrier": {"charge_before": 0, "captures": "electron", "zero_phonon_line_eV": 3.74, "relaxation_energy_eV": 1.01, "mean_phonon_energy_meV": 105, "huang_rhys_factor": 9.6, "classical_barrier_to_nonradiative_capture_eV": 1.85, "emission_peak_if_radiative_eV": 2.73, "emission_width_at_300_K_eV": 0.78}}, "structure": {"cell": {"a": 7.462}, "sites": [["Zn", "8c", 0.1527, 0.1527, 0.1527], ["B", "12d", 0.25, 0.5, 0], ["O", "2a", 0, 0, 0], ["O", "24g", 0.14, 0.14, 0.4151]], "relaxed_in": "r²SCAN", "starting_structure": "a measured one from the Crystallography Open Database"}, "ground_state": {"method": "r²SCAN", "program": "our DFT code", "energy_above_hull_meV_per_atom": 0, "magnetic_order": "none"}, "notes_on_the_results": {"notes": ["Aligned by the mean electrostatic potential, HSE06's valence-band top lies 0.92 eV below r²SCAN's, and its conduction-band bottom 0.46 eV above r²SCAN's, whose gap is 4.10 eV with the supercell's settings. Unless it is said below, a deep level stays put while those edges move, so its depth changes by that edge's shift.", "At the level (0/−1) the hole is localised on a single O (one with 1 B, 1 Be and 1 Zn neighbours). Its energy is taken from the orbital that it empties, in the distorted cell with that orbital filled, since r²SCAN would spread it out, and moves with the valence-band top from r²SCAN to HSE06. It isn't known whether the defect can turn positive, since no starting structure put a second hole into the first one's distortion.", "At a charge of −1, it has 4 O at 1.59 Å, where B had 4 O at 1.47 Å. At a charge of 0 the defect has the localised hole. 60% of its orbital is on one O, with 21% in all on two more O nearby. The first O's bond to B, of 1.41 Å, lengthens by 0.08 Å, its bond to Be, of 1.59 Å, lengthens by 0.08 Å, and its bond to Zn, of 1.90 Å, lengthens by 0.09 Å.", "At a charge of 0 the defect can capture an electron from the conduction-band bottom, which frees 3.74 eV. The atoms then move, by 1.4 amu^½ Å in mass-weighted distance, and give 1.01 eV to phonons, so the emission peaks at 2.73 eV. Of that relaxation, 0.36 eV is the correction for the cell's size, mostly for the ions' polarisation beyond it. The motion and its forces are only those within the cell. By the forces that set off that motion, the phonons' mean energy is 105 meV, and so the Huang–Rhys factor is 9.6. That makes the band 0.77 eV wide at half its height in the cold, and 0.78 eV at 300 K. The two states' parabolas cross 1.8 eV up, which is the classical barrier to capture without light. Any error in HSE06's gap passes into these energies. Stiff modes rule the phonons' mean energy, so the Huang–Rhys factor is a lower bound. In our tests in GaN, this method's emission peaks were 0.15 to 0.9 eV too low.", "At a charge of +1, r²SCAN's own state would be stable. It is left out, since this method can't put a further hole's energy on the same footing as the trapped first one's, so the defect may well turn positive.", "These further numbers aren't settled. A state at a charge of +1 isn't counted, since this method can't put a further, loosely held hole on the same footing as the trapped first one. If it is counted, then by r²SCAN's own states, at +1, 0 and −1, without the trapped one, (+1/0) lies 0.81 eV above the valence-band top.", "By this method a hole also traps itself in the perfect crystal, by 0.63 eV, so no more than the rest of its depth binds it to the defect.", "O₂ is taken as no richer than at 1000 K and 1 bar, and all else is at 0 K. With the Fermi level less than 1.92 eV below the conduction-band bottom its energy is below zero, so it would form until it had pushed the Fermi level back.", "Only the nearest neighbours are listed, so longer bonds may be left out. HSE06 often makes so wide a gap too narrow, by a few tenths of an eV or, in the widest, by over 2 eV, so levels may lie further from one edge or both than is given, and one just inside the true gap may be missed. The edges' error also passes into the formation energies of charged states, and of those with a shallow or localised carrier."]}, "run_times": {"this_property": ["Our DFT code, r²SCAN single point (23 atoms, 4×4×4 k-mesh): 10 s on 4 vCPUs (AMD EPYC).", "Our DFT code, HSE06 single point with band energies (23 atoms, 3×3×3 k-mesh, bands at 1 k-point): 18 s on 16 vCPUs (AMD EPYC).", "Our DFT code, r²SCAN single point with band energies (23 atoms, 5×5×5 k-mesh, bands at 4 k-points): 12 s on 4 vCPUs (AMD EPYC).", "Our DFT code, r²SCAN DFPT Γ-point phonons, permittivity and Born charges with their ground state (23 atoms, 4×4×4 k-mesh, further k-points of its own for the field's response): 81 s on 4 vCPUs (AMD EPYC 9R45).", "pydefect, finite-size charge corrections, 16 runs: 2 to 4 s each on 4 vCPUs (AMD EPYC), summing to 41 s.", "Its runs, timed or not, include those on the perfect crystal, and any on an element, but not those behind its hull of competing phases."]}}